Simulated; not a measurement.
{"title": "SiH₂Cl₂(g) → SiHCl₂* + H*, at the two atoms of one dimer (bare Ge and bare Ge) on Ge(001)-2×1, strained by −1.5% in its plane", "sort": "dissociative adsorption", "process": "epitaxy on Ge from the vapour, or its doping, pretreatment or contamination", "equation": "SiH₂Cl₂(g) → SiHCl₂* + H*", "surface": "Ge(001)-2×1, strained by −1.5% in its plane: rows of dimers, eight to a cell. It is clean. The site is the two atoms of one dimer (Ge and Ge), which are bare. In the equation, * marks a group on the surface.", "molecules": ["dichlorosilane"], "series": [{"series": "dissociative adsorption, as the strain changes (reaction: SiH₂Cl₂(g) → SiHCl₂* + H*; crystal: Ge; face: (001)-2×1; cover of the other sites: none; at the two atoms of one dimer (bare Ge and bare Ge))", "what_changes": "the strain", "here": "strained by −1.5% in its plane"}, {"series": "dissociative adsorption, as the crystal changes (reaction: SiH₂Cl₂(g) → SiHCl₂* + H*; face: (001)-2×1; cover of the other sites: none; site: the two atoms of one dimer; strain: strained by −1.5% in its plane)", "what_changes": "the crystal", "here": "Ge, at the two atoms of one dimer (bare Ge and bare Ge)"}, {"series": "dissociative adsorption, as the reaction changes (crystal: Ge; face: (001)-2×1; cover of the other sites: none; strain: strained by −1.5% in its plane; at the two atoms of one dimer (bare Ge and bare Ge))", "what_changes": "the reaction", "here": "SiH₂Cl₂(g) → SiHCl₂* + H*"}], "method": {"slab": "The slab has 7 atomic layers, and was built, before its strain, at the bulk's r²SCAN+rVV10 lattice constants. Its lowest two layers are held, as is the underside's ending of H. The top's reconstruction and cover were chosen, and weren't tested against others. For this record DFT relaxed all but the 64 held atoms of the slab's 144 (Ge₁₁₂H₃₂), in a periodic cell of 15.76 by 15.76 Å at 90° (2.48 nm²) that is 27.5 Å high.", "dft": "Plane-wave PAW DFT in our DFT code, with a cutoff of 510 eV (around which the plane waves fade out), the single k-point (0.25, 0.25), Gaussian smearing of 0.02 eV and a dipole correction. Each gas is one molecule in a box, at the same cutoff. Structures were converged on r²SCAN+rVV10's own forces, to 0.03 eV/Å unless a doubt says otherwise, by our optimiser, in which a learned potential only chooses the next point. Each energy is then a single point with a search for lower electronic states, magnetic ones included. The values in HSE06-D3(BJ), rev-vdW-DF2 and RPBE are such single points on r²SCAN+rVV10's structures, and not those methods' own minima or saddles. RPBE has no dispersion term, so can put a state that dispersion binds, as it does a large adsorbed molecule, far too high.", "search": "Paths were searched with the potential PET-MAD (PET-MAD-S 1.6, learned from r²SCAN without spin), with D3(BJ) added. From 2 choices of reacting atoms it relaxed 213 poses with the bonds half made, tried to climb from 29 of them to saddles, and drove the bonds from 20 other starts, and found 11 paths, repeats included. Some of those tries were on this slab with its other bare atoms of group IV capped by H, since the potential can let them catch the fragments. A saddle from there was only a first guess on the bare slab. 3 of the lowest paths were then tried in DFT. The record gives one that runs downhill from the gas if there is one, and otherwise the lowest, preferring those without side reactions. Each saddle has a negative curvature in DFT, and was followed down on both sides. A lower path, or another reaction altogether, may exist. Any barrier between the gas and the path's start wasn't searched for in DFT.", "zero_point_terms": "They are harmonic, from the vibrations of 11 atoms at and around the reacting bonds, with all the others held. Each is for r²SCAN+rVV10's own states, and needn't suit a method whose value is between others.", "warnings": "The optimiser's points go through the program's interface for dynamics, which can warn of a trajectory's energy whenever the search jumps to an unrelated structure. A real change of electronic state at a given structure shows against its single point, and is then listed as a doubt."}, "known_errors": ["This sort of step missed our check against measurements. Against 3 measured activation energies of hydrides' and HCl's sticking on Si(001) and Ge(001), with zero-point terms added and the lowest of our mechanisms for each, r²SCAN+rVV10 was off by 0.33 eV on average (98% of their mean size), and too low in each. On the same structures the error was 0.26 eV (77%) in HSE06-D3(BJ), 0.21 eV (62%) in rev-vdW-DF2, 0.19 eV (57%) in RPBE. An apparent activation energy of sticking is only a rough measure of the saddle's energy from the gas.", "In 94 random steps of this kind, a second search with two to four times the tries found a path more than 0.1 eV lower, or one with no barrier, in 6, where barriers averaged 1.0 eV. Six slower ones hadn't ended, and neither search can find a mechanism that wasn't among its routes.", "On our structures, mostly of non-metals, VASP's single points repeated 133 of r²SCAN+rVV10's barriers to 0.008 eV on average (1% of their mean size), and 159 reaction energies to 0.012 eV (1%). A finer k-mesh moved such values by under 0.01 eV on average (under 1%), and by 0.17 eV at most.", "Energies are electronic ones, extrapolated to no smearing, with no zero-point, thermal or entropy terms and no spin–orbit coupling. They hold for this slab and coverage, and the slab's size wasn't varied for this case."], "reacting_bonds": {"site_and_mechanism": "SiHCl₂ goes to a surface Ge atom and H to the other", "bonds_to_form": ["Si145–Ge12", "H148–Ge11"], "bonds_to_break": ["Si145–H148"]}, "outcome": "One saddle was found on the path.", "values": [{"quantity": "barrier", "definition": "The energy of the saddle less that of the adsorbed complex. The path itself starts 0.08 eV above the latter, and no barrier between those two was calculated.", "eV": {"r²SCAN+rVV10": 0.52, "HSE06-D3(BJ)": 0.61, "rev-vdW-DF2": 0.64, "RPBE": 0.56}, "agreement": "The slab's 3 methods with dispersion span 0.12 eV, or 23% of r²SCAN+rVV10's value.", "zero_point_term_to_add_eV": {"r²SCAN+rVV10": -0.06}}, {"quantity": "saddle's energy from the gas", "definition": "The energy of the saddle less that of the reactants apart. It's negative where the saddle lies below the gas's level.", "eV": {"r²SCAN+rVV10": 0.09, "HSE06-D3(BJ)": 0.02, "rev-vdW-DF2": 0.26, "RPBE": 0.8}, "agreement": "The slab's 3 methods with dispersion agree on the sign, and span 0.24 eV. RPBE, without dispersion, has the same sign as r²SCAN+rVV10.", "zero_point_term_to_add_eV": {"r²SCAN+rVV10": -0.04}}, {"quantity": "reverse barrier", "definition": "The energy of the saddle less that of the path's end.", "eV": {"r²SCAN+rVV10": 1.76, "HSE06-D3(BJ)": 1.83, "rev-vdW-DF2": 1.56, "RPBE": 1.59}, "agreement": "The slab's 3 methods with dispersion span 0.27 eV, or 15% of r²SCAN+rVV10's value.", "zero_point_term_to_add_eV": {"r²SCAN+rVV10": -0.04}}, {"quantity": "largest rise", "definition": "Each method's own largest rise from one state to a later one, between the reactants and the products, among the states that it calculated. In r²SCAN+rVV10 it's from the adsorbed complex to the saddle.", "eV": {"r²SCAN+rVV10": 0.52, "HSE06-D3(BJ)": 0.61, "rev-vdW-DF2": 0.64, "RPBE": 0.8}, "agreement": "The slab's 3 methods with dispersion span 0.12 eV, or 23% of r²SCAN+rVV10's value.", "zero_point_term_to_add_eV": {"r²SCAN+rVV10": -0.06}}, {"quantity": "adsorption energy", "definition": "The energy of the adsorbed complex less that of the reactants apart. It's negative where the gas binds, before it reacts. Only places near the reacting sites were searched.", "eV": {"r²SCAN+rVV10": -0.43, "HSE06-D3(BJ)": -0.59, "rev-vdW-DF2": -0.38, "RPBE": 0.24}, "agreement": "The slab's 3 methods with dispersion agree on the sign, and span 0.21 eV, or 49% of r²SCAN+rVV10's value. RPBE, without dispersion, has the opposite sign to r²SCAN+rVV10.", "zero_point_term_to_add_eV": {"r²SCAN+rVV10": 0.01}}, {"quantity": "reaction energy", "definition": "The energy of the path's end less that of the reactants apart. It's negative where the step releases energy. The product is the minimum in which this path ends, and may not be the lowest.", "eV": {"r²SCAN+rVV10": -1.67, "HSE06-D3(BJ)": -1.8, "rev-vdW-DF2": -1.31, "RPBE": -0.79}, "agreement": "The slab's 3 methods with dispersion agree on the sign, and span 0.49 eV, or 29% of r²SCAN+rVV10's value. RPBE, without dispersion, has the same sign as r²SCAN+rVV10.", "zero_point_term_to_add_eV": {"r²SCAN+rVV10": 0.0}}, {"quantity": "reaction energy to the lowest product found", "definition": "The same equation's energy, to the lowest product of a separate search over sites and conformers, which a learned potential proposed and DFT relaxed. No path to that product was calculated. This case's series take this value. Its route or site, before it relaxed: SiHCl₂ goes to a surface Ge atom and H to the other. In it Ge11 is bonded to H148, Ge23, Ge27 and Ge12; Ge12 is bonded to Si145, Ge24, Ge28 and Ge11; Si145 is bonded to H149, Cl146, Cl147 and Ge12; H148 is bonded to Ge11. It's the lower of the two in r²SCAN+rVV10, but in RPBE the product of the plain reaction energy lies lower.", "eV": {"r²SCAN+rVV10": -1.76, "HSE06-D3(BJ)": -1.9, "rev-vdW-DF2": -1.39, "RPBE": -0.74}, "agreement": "The slab's 3 methods with dispersion agree on the sign, and span 0.51 eV, or 29% of r²SCAN+rVV10's value. RPBE, without dispersion, has the same sign as r²SCAN+rVV10."}], "rate_constants": {"about": "log₁₀ of rates in s⁻¹ over one saddle at one site, by harmonic transition-state theory. Each takes its method's energies, and r²SCAN+rVV10's quantum vibrations of the atoms that the zero-point terms cover, with those under 50 cm⁻¹ raised to that. The spread is that of the methods with dispersion. It isn't the whole error, since tunnelling, other paths, anharmonic motion and the other atoms' entropy are left out. None is given where a barrier is too low for the theory, or from a molecule that the method binds by under 3kT. They haven't been checked against measurements, and aren't rates of growth or etching.", "tables": [{"of": "From the gas over the saddle. It's for a free site and an ideal gas at 1 Torr, and holds while adsorbed molecules mostly desorb again. None is given where they would mostly fill the site.", "rates": [{"celsius": 300, "log10_per_second": {"r²SCAN+rVV10": 0.0, "HSE06-D3(BJ)": 0.6, "rev-vdW-DF2": -1.5, "RPBE": -6.2}, "spread_in_decades": 2.1}, {"celsius": 400, "log10_per_second": {"r²SCAN+rVV10": 0.2, "HSE06-D3(BJ)": 0.7, "rev-vdW-DF2": -1.1, "RPBE": -5.1}, "spread_in_decades": 1.8}, {"celsius": 500, "log10_per_second": {"r²SCAN+rVV10": 0.3, "HSE06-D3(BJ)": 0.8, "rev-vdW-DF2": -0.8, "RPBE": -4.3}, "spread_in_decades": 1.6}]}, {"of": "From the adsorbed complex over the saddle. The molecule can desorb instead, so this doesn't rank gases by how readily they react.", "rates": [{"celsius": 300, "log10_per_second": {"r²SCAN+rVV10": 7.3, "HSE06-D3(BJ)": 6.6, "rev-vdW-DF2": 6.3, "RPBE": null}, "spread_in_decades": 1.0}, {"celsius": 400, "log10_per_second": {"r²SCAN+rVV10": 7.9, "HSE06-D3(BJ)": 7.3, "rev-vdW-DF2": 7.1, "RPBE": null}, "spread_in_decades": 0.8}, {"celsius": 500, "log10_per_second": {"r²SCAN+rVV10": 8.4, "HSE06-D3(BJ)": 7.8, "rev-vdW-DF2": 7.6, "RPBE": null}, "spread_in_decades": 0.8}]}, {"of": "Backwards from the path's end over the saddle.", "rates": [{"celsius": 300, "log10_per_second": {"r²SCAN+rVV10": -2.4, "HSE06-D3(BJ)": -2.9, "rev-vdW-DF2": -0.6, "RPBE": -0.8}, "spread_in_decades": 2.3}, {"celsius": 400, "log10_per_second": {"r²SCAN+rVV10": -0.1, "HSE06-D3(BJ)": -0.6, "rev-vdW-DF2": 1.4, "RPBE": 1.2}, "spread_in_decades": 2.0}, {"celsius": 500, "log10_per_second": {"r²SCAN+rVV10": 1.6, "HSE06-D3(BJ)": 1.2, "rev-vdW-DF2": 2.9, "RPBE": 2.7}, "spread_in_decades": 1.7}]}]}, "states": {"about": "All of these are r²SCAN+rVV10's, unless a key names another method. An atom's number is its place in the cell, and a bonded neighbour is any atom within about 1.3 times the sum of the covalent radii, which at a saddle can be a mere contact. Energies count from the surface before the step, with any arriving gas far away. An imaginary wavenumber is from DFT's curvature along a direction that the optimiser's model gave, so its size is a lower limit. Stiff vibrations are the harmonic ones above 1300 cm⁻¹, of the atoms around the reacting bonds alone. Bader's charges are left out where their basins were doubtful, and on a slab with covalent bonds between like atoms, where their signs can mislead. Löwdin's are on another scale, and are too positive by the electrons that their orbitals miss, as their mean shows. A slab's gap and edges are those of the whole thin slab at its k-points, surface states and underside included, so they aren't the material's own. Those points omit Γ, so they can overstate even the slab's gap, and serve only to compare states. Where a molecule has no bound empty level, its LUMO is a state of its box. The dipole is the whole cell's, and is positive where its positive end is on top.", "in_order": [{"state": "the surface before the step", "is": "a minimum", "bonded_neighbours_Å": {"Ge11": "Ge27 2.43, Ge23 2.43, Ge12 2.52", "Ge12": "Ge24 2.51, Ge28 2.51, Ge11 2.52"}, "loewdin_charges_e": {"Ge11": 0.21, "Ge12": -0.09, "mean of all atoms": 0.03}, "gap_eV": {"r²SCAN+rVV10": 0.79, "HSE06-D3(BJ)": 1.15}, "band_edges_from_the_vacuum_eV": {"r²SCAN+rVV10": {"highest_filled": -5.12, "lowest_empty": -4.32}, "HSE06-D3(BJ)": {"highest_filled": -5.21, "lowest_empty": -4.06}}, "dipole_e_Å": -0.1}, {"state": "the arriving gas", "is": "a molecule of SiH₂Cl₂", "lengths_Å": {"Si145–H148": 1.47}, "stiff_vibrations_per_cm": [2268, 2280], "bonded_neighbours_Å": {"Si145": "H148 1.47, H149 1.47, Cl146 2.04, Cl147 2.04", "H148": "Si145 1.47"}, "loewdin_charges_e": {"Si145": 0.97, "H148": -0.08, "mean of all atoms": 0.07}, "homo_lumo_gap_eV": {"r²SCAN+rVV10": 7.38, "HSE06-D3(BJ)": 8.03}}, {"state": "the adsorbed complex", "is": "a minimum off the path, the lowest that was found with the gas whole, which may lie at another site", "energy_eV": -0.43, "lengths_Å": {"Si145–H148": 1.47, "Cl146–Ge11": 3.02, "Cl147–Ge7": 3.77}, "stiff_vibrations_per_cm": [2268, 2288], "bonded_neighbours_Å": {"Ge7": "Ge19 2.51, Ge23 2.51, Ge8 2.51", "Ge11": "Ge23 2.43, Ge27 2.43, Ge12 2.54", "Si145": "H148 1.47, H149 1.47, Cl147 2.04, Cl146 2.06", "Cl146": "Si145 2.06", "Cl147": "Si145 2.04", "H148": "Si145 1.47"}, "loewdin_charges_e": {"Ge7": -0.12, "Ge11": 0.2, "Si145": 0.94, "Cl146": -0.18, "Cl147": -0.21, "H148": -0.07, "mean of all atoms": 0.03}, "gap_eV": {"r²SCAN+rVV10": 0.8, "HSE06-D3(BJ)": 1.17}, "dipole_e_Å": 0.23}, {"state": "the path's start", "is": "a minimum", "energy_eV": -0.35, "lengths_Å": {"Si145–Ge12": 3.84, "H148–Ge11": 2.01, "Si145–H148": 1.52}}, {"state": "the saddle", "is": "a saddle", "energy_eV": 0.09, "lengths_Å": {"Si145–Ge12": 2.63, "H148–Ge11": 1.73, "Si145–H148": 1.69}, "angles_deg": {"H148–Si145–Ge12": 79, "Si145–H148–Ge11": 126}, "imaginary_wavenumber_per_cm": 84, "stiff_vibrations_per_cm": [1409, 2199], "bonded_neighbours_Å": {"Ge11": "H148 1.73, Ge23 2.44, Ge27 2.44, Ge12 2.50", "Ge12": "Ge28 2.45, Ge24 2.45, Ge11 2.50, Si145 2.63", "Si145": "H149 1.48, H148 1.69, Cl146 2.06, Cl147 2.10, Ge12 2.63", "H148": "Si145 1.69, Ge11 1.73"}, "loewdin_charges_e": {"Ge11": 0.16, "Ge12": -0.12, "Si145": 0.88, "H148": -0.07, "mean of all atoms": 0.03}, "gap_eV": {"r²SCAN+rVV10": 0.86, "HSE06-D3(BJ)": 1.22}, "dipole_e_Å": -0.42}, {"state": "the path's end", "is": "a minimum", "energy_eV": -1.67, "lengths_Å": {"Si145–Ge12": 2.35, "H148–Ge11": 1.54, "Si145–H148": 4.01}, "stiff_vibrations_per_cm": [2050, 2207], "bonded_neighbours_Å": {"Ge11": "H148 1.54, Ge27 2.44, Ge23 2.45, Ge12 2.49", "Ge12": "Si145 2.35, Ge28 2.44, Ge24 2.44, Ge11 2.49", "Si145": "H149 1.48, Cl147 2.05, Cl146 2.06, Ge12 2.35", "H148": "Ge11 1.54"}, "loewdin_charges_e": {"Ge11": 0.1, "Ge12": -0.04, "Si145": 0.82, "H148": -0.01, "mean of all atoms": 0.03}, "gap_eV": {"r²SCAN+rVV10": 0.82, "HSE06-D3(BJ)": 1.19}, "dipole_e_Å": -0.25}]}, "structures": {"about": "Positions in Å of the reacting groups and the atoms that hold them, with the vacuum along +z. The slab is periodic in its plane, so two bonded atoms may be printed a cell apart. The minima and saddles are r²SCAN+rVV10's.", "the path's start": "Ge11 8.82 7.88 15.04; Ge12 11.24 7.88 15.86; Ge23 7.97 5.77 14.17; Ge24 11.73 6.05 14.21; Ge27 7.96 10.00 14.20; Ge28 11.73 9.72 14.22; Si145 8.22 7.43 18.19; Cl146 8.84 9.16 19.05; Cl147 6.54 6.72 19.08; H148 7.80 7.79 16.78; H149 9.28 6.42 18.21", "the saddle": "Ge11 8.68 7.88 15.09; Ge12 11.14 7.88 15.57; Ge23 7.95 5.74 14.19; Ge24 11.75 5.96 14.17; Ge27 7.95 10.03 14.20; Ge28 11.75 9.80 14.17; Si145 9.89 7.89 17.89; Cl146 10.66 9.76 18.35; Cl147 8.35 7.76 19.32; H148 8.58 7.88 16.82; H149 10.66 6.71 18.32", "the path's end": "Ge11 8.53 7.88 15.39; Ge12 11.02 7.88 15.38; Ge23 7.99 5.81 14.22; Ge24 11.73 5.92 14.13; Ge27 7.99 9.96 14.22; Ge28 11.73 9.84 14.11; Si145 12.05 7.97 17.50; Cl146 11.56 9.77 18.39; Cl147 11.38 6.42 18.66; H148 8.09 7.88 16.87; H149 13.53 7.89 17.46"}, "run_times": ["relaxations with the learned potential PET-MAD and D3(BJ) (144 atoms): 49 s on 8 vCPUs (AMD EPYC).", "r²SCAN+rVV10 relaxation in our DFT code, with the learned potential PET-MAD choosing the steps, 8 runs (144 to 149 atoms): 142 to 533 s each on 16 vCPUs (AMD EPYC, Intel Xeon).", "r²SCAN+rVV10 single point in our DFT code, with a search for lower electronic states, 11 runs (144 to 149 atoms): 210 to 600 s each on 16 vCPUs (AMD EPYC, AMD EPYC 9755, Intel Xeon).", "search for the step's paths with the learned potential PET-MAD and D3(BJ), 2 runs (149 to 163 atoms): 1,600 to 2,032 s each on 16 vCPUs (Intel Xeon).", "r²SCAN+rVV10 relaxation of a molecule in our DFT code, with the learned potential PET-MAD choosing the steps (5 atoms): 17 s on 8 vCPUs (AMD EPYC).", "r²SCAN+rVV10 single point of a molecule in our DFT code, with a search for lower electronic states (5 atoms): 21 s on 8 vCPUs (AMD EPYC).", "r²SCAN+rVV10 search for saddles and their ends in our DFT code, with the learned potential PET-MAD choosing the steps (149 atoms): 3,553 s on 16 vCPUs (AMD EPYC).", "search for the lowest product with the learned potential PET-MAD and D3(BJ) (149 atoms): 272 s on 16 vCPUs (Intel Xeon).", "rev-vdW-DF2 single point in our DFT code, with a search for lower electronic states, 2 runs (144 to 149 atoms): 296 to 464 s each on 16 vCPUs (AMD EPYC, AMD EPYC 9755).", "RPBE single point in our DFT code, with a search for lower electronic states, 2 runs (144 to 149 atoms): 194 to 210 s each on 16 vCPUs (AMD EPYC).", "HSE06-D3(BJ) single point in our DFT code, with a search for lower electronic states (149 atoms): 44 s on one H100.", "rev-vdW-DF2 single point of a molecule in our DFT code, with a search for lower electronic states (5 atoms): 11 s on 8 vCPUs (AMD EPYC).", "RPBE single point of a molecule in our DFT code, with a search for lower electronic states (5 atoms): 7 s on 8 vCPUs (AMD EPYC).", "HSE06-D3(BJ) single point of a molecule in our DFT code, with a search for lower electronic states (5 atoms): 16 s on 8 vCPUs (AMD EPYC).", "HSE06-D3(BJ) single point in our DFT code, with a search for lower electronic states (144 atoms): 33 s on one H200.", "rev-vdW-DF2 single points on 3 structures in our DFT code, with a search for lower electronic states (149 atoms): 648 s on 16 vCPUs (AMD EPYC).", "RPBE single points on 3 structures in our DFT code, with a search for lower electronic states (149 atoms): 529 s on 16 vCPUs (AMD EPYC).", "HSE06-D3(BJ) single points on 3 structures in our DFT code, with a search for lower electronic states (149 atoms): 106 s on one H200.", "r²SCAN+rVV10 force constants by finite differences in our DFT code, 4 runs (144 to 149 atoms): 1,747 to 2,752 s each on 16 vCPUs (AMD EPYC, Intel Xeon).", "r²SCAN+rVV10 force constants by finite differences in our DFT code (5 atoms): 58 s on 8 vCPUs (AMD EPYC)."]}